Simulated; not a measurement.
{"formula": "Nd4Sb3", "space_group": "I-43d", "property": "Bader charges", "method": {"name": "r²SCAN+rVV10, with Bader's analysis of the density", "program": "our DFT code", "known_error": "In our tests on ten compounds of lanthanides with 4f in the core, our DFT code's charge on the lanthanide was 0.03 to 0.08 e higher than VASP's, and no other element's differed by more."}, "notes": ["A Bader charge is not an oxidation state: in a salt it's usually smaller, and in an alloy it also counts how the atoms share the space.", "Our own script averages the atoms' charges, and gives any maximum of the density on a bond between two like atoms of a non-metal or metalloid to those atoms.", "Electrons between the atoms, as in an electride, count as an atom's unless the density has a maximum there.", "The values leave out spin–orbit coupling.", "The remaining notes are on the crystal's structure and ground state.", "Nd is calculated as trivalent, with its 4f electrons held in the core, so their moment and levels are left out. Its PAW file is pslibrary's, regenerated with an added f projector that was set by agreement with VASP.", "The ground state's values with spin–orbit coupling are our DFT code's without it, plus the changes that VASP finds in r²SCAN, since our DFT code can't add it with our PAW files that hold 4f electrons in the core."], "values": {"mean_charges_e": {"Nd": 1.32, "Sb": -1.77}, "mean_basin_volumes_Å3": {"Nd": 23.1, "Sb": 39.8}}, "structure": {"cell": {"a": 9.46}, "sites": [["Nd", "16c", 0.0704, 0.0704, 0.0704], ["Sb", "12a", 0.375, 0, 0.25]], "relaxed_in": "r²SCAN+rVV10", "starting_structure": "a measured one from the Crystallography Open Database"}, "ground_state": {"method": "r²SCAN+rVV10", "program": "our DFT code", "energy_above_hull_meV_per_atom": 9, "magnetic_order_without_4f_moments": "none"}, "run_times": {"this_property": ["Our DFT code, r²SCAN+rVV10 single point with Bader charges (14 atoms, 6×6×6 k-mesh): 43 s on 4 vCPUs (AMD EPYC)."]}}